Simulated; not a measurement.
{"formula": "Sc7Ni2S2", "space_group": "Imm2", "property": "plasma frequency and Fermi velocity", "method": {"name": "r²SCAN", "program": "The DFT code and BoltzTraP2 26.3.1", "known_error": "In our tests on 28 metals, its plasma frequencies missed the measured ones by 13% in the median and were mostly too high, most of all in the magnets Fe and FeSn, at 1.7 and 2.6 times the measured."}, "notes": ["BoltzTraP2 interpolated the bands from 485 irreducible k-points. The sums over the Fermi surface are at 300 K, without spin–orbit coupling. The plasma frequency is Drude's, unscreened. All electrons are taken to have one mean free path λ, which isn't calculated. Correlations that make electrons heavier are left out.", "These are the figures of the magnetic order that is given, and can change much with that order."], "caution": "The crystal's structure or ground state is in some doubt; see the notes after the results.", "values": {"plasma_frequency_eV": 2.1, "rms_fermi_velocity_1e5_m_per_s": 2.12, "resistivity_times_mean_free_path_1e-16_ohm_m2": 25.2, "lowest_plasma_frequency_eV": 0.82, "highest_plasma_frequency_eV": 3.34, "resistivity_times_mean_free_path_along_best_axis_1e-16_ohm_m2": 10.4, "resistivity_times_mean_free_path_along_worst_axis_1e-16_ohm_m2": 139, "spin_polarisation_of_current_percent": 15}, "structure": {"cell": {"a": 3.526, "b": 13.664, "c": 8.539}, "sites": [["Sc", "2a", 0, 0, 0], ["Sc", "4d", 0, 0.1203, 0.4007], ["Sc", "4d", 0, 0.3163, 0.6117], ["Sc", "4d", 0, 0.3662, 0.2486], ["Ni", "4d", 0, 0.2381, 0.9162], ["S", "2a", 0, 0, 0.6489], ["S", "2b", 0, 0.5, 0.7451]], "relaxed_in": "r²SCAN", "starting_structure": "a calculated one, made by putting other elements into a structure from the Materials Project or the Crystallography Open Database and relaxing it with the learned potential PET-OMat"}, "ground_state": {"method": "r²SCAN", "program": "dft", "energy_above_hull_meV_per_atom": 1, "magnetic_order": "ferromagnetic", "kind_of_order_is_decided_in_this_method": false}, "notes_on_the_results": {"notes": ["The plasma frequency is 3.34 eV along a, 1.19 along c and 0.82 along b, with a root mean square of 2.10.", "The resistivity times λ is 10.4 × 10⁻¹⁶ Ω m² along a, 63.3 along c and 139 along b, with a harmonic mean of 25.2.", "The mean plasma frequency is 1.59 eV for the majority spin and 1.37 eV for the minority spin, which add in squares. In these sums the two spins have 0.39 and 0.32 states per eV and atom, with root-mean-square velocities of 2.16 and 2.06 × 10⁵ m/s. With one relaxation time, the current's spin polarisation is 15%, in favour of the majority spin.", "The remaining notes are on the crystal's structure and ground state.", "The magnetic order is undecided, since the lowest states are too close to rank with confidence. DFT often gives a metal weak moments that the real one lacks, so this one's may not be real."]}, "run_times": {"this_property": ["r²SCAN single point with band energies, 5 runs (11 atoms, 432 k-points, spin-polarised): from 49 s (bands at 78 k-points) to 92 s (bands at 320 k-points) on 16 vCPUs (AMD EPYC), summing to 6.0 min.", "BoltzTraP2, band interpolation and Boltzmann transport, 3 runs (11 atoms, 17 bands): from 4 s (78 irreducible k-points) to 7 s (485 irreducible k-points) on 4 vCPUs (AMD EPYC), summing to 15 s.", "Together these used 97 vCPU-minutes."]}}